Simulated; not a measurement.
{"formula": "Nb2VW2Mo4", "space_group": "C2/m", "property": "optical response and colour of a metal", "method": {"name": "r²SCAN", "program": "dft", "known_error": "In our tests on 21 metals, its reflectance near 633 nm missed the measured one by 4 percentage points in the median, but by 19 to 28 in copper, TiN and AuAl₂, and in an earlier test by 38 in VN."}, "notes": ["The spectrum is that of independent particles, without local fields or spin–orbit coupling. The free electrons' damping isn't calculated, but taken as 0.1 eV. The transitions between bands are smeared by 0.1 eV, and their lifetimes, which would smooth peaks and dips, are left out.", "A reflectance is a flat surface's at normal incidence, and the colour is that of its mirror reflection in daylight. They and ε are means over polarisations. The film is free-standing and has that mean ε, and the sunlight is AM1.5G. The sphere is far smaller than the wavelength, and a value for a range is a mean over photon energy.", "The lowest plasmon is taken as the first energy at which ε₁ rises through zero with an ε₂ under 2, or under 5 if that zero is sharp. The strongest peak of energy loss can lie far higher. Over 8 eV ε₁ often grazes zero, so the plasmon can be many eV wide, and another zero could have counted. Its energy hasn't been tested against measurement."], "values": {"unscreened_plasma_energy_of_free_electrons_eV": 7.02, "least_unscreened_plasma_energy_over_polarisations_eV": 6.71, "polarisation_of_plasmon_and_onset": "none, as they are those of the mean ε", "lowest_plasmon_eV": 11.02, "interband_onset_eV": null, "reflectance_percent": {"450 nm": 58, "550 nm": 58, "633 nm": 60, "650 nm": 61}, "permittivity_at_633_nm": {"ε1": -3.2, "ε2": 27}, "interband_ε2": {"0.5 eV": 61, "0.75 eV": 41, "1 eV": 34, "1.25 eV": 36, "1.5 eV": 32, "2 eV": 26, "3 eV": 21, "5 eV": 20}, "plasmonic_quality_−ε1/ε2_at_633_nm": 0.12, "colour_CIELAB": {"L*": 81, "a*": 1, "b*": 0, "C*": 1}, "sunlight_absorbed_by_an_opaque_piece_percent": 33, "daylight_through_a_10_nm_film_percent": 16, "width_of_hyperbolic_range_eV": 0.0, "absorption_of_a_small_sphere_in_water_um2_per_um3": {"400 to 700 nm": 11, "700 to 1350 nm": 3.8}, "mean_interband_ε2_from_800_to_2500_nm": 39}, "structure": {"cell": {"a": 13.475, "b": 3.164, "c": 7.075, "beta": 108.49}, "sites": [["Nb", "4i", 0.3362, 0, 0.9985], ["V", "2a", 0, 0, 0], ["W", "4i", 0.1095, 0, 0.6624], ["Mo", "4i", 0.2224, 0, 0.3378], ["Mo", "4i", 0.4447, 0, 0.6672]], "relaxed_in": "r²SCAN", "starting_structure": "a calculated one from the Alexandria database"}, "ground_state": {"method": "r²SCAN", "program": "dft", "energy_above_hull_meV_per_atom": 57, "magnetic_order": "none"}, "notes_on_the_results": {"notes": ["The free electrons' plasma energy is 7.02 eV (7.4 along b, 7.0 at 36° from c and 6.7 at 18° from a). The mean ε₁ first rises through zero at 2.28 eV, but with an ε₂ of 26 that is too damped to count as a plasmon. The lowest zero that is sharp, or has little loss, is the plasmon at 11.02 eV.", "The mean ε₂ of the transitions between bands is already over 1 at 0.3 eV, the lowest energy that is looked at, so no onset is given. A clear window, in which it stays under 1 just above the plasmon, is looked for only where the plasmon lies under 5 eV.", "The absorption of a small sphere of it in water has no strong, clear peak between 0.5 and 5 eV, but rises to 25 μm² per μm³ by 5 eV. The sphere's plasmon needs ε₁ near −3.5 and a small ε₂.", "From 3.77 eV to 4.29 eV, ε₁ is negative for one polarisation and positive for another, and that is the widest of several such stretches. But to count as hyperbolic it has to be larger in size than ε₂ in both, and no such range is 0.05 eV wide. Within that stretch it comes nearest at 4.05 eV, where ε is −1.7 + 22i along b and 1.7 + 21i nearly perpendicular to the ab plane."]}, "run_times": {"this_property": ["r²SCAN single point with independent-particle optics (9 atoms, 450 k-points, 152 bands, k·p interpolation between the k-points): 4.9 min on 4 vCPUs (Intel Xeon)."]}}